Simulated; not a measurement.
{"formula": "CuAlSe2", "space_group": "R3m", "property": "phonon spectrum", "method": {"name": "harmonic phonons by finite displacements in r²SCAN", "program": "The DFT code for the forces and phonopy 4.13 for the dynamical matrices, with our own scripts for the force constants, their interpolation and the sums", "known_error": "In our tests on crystals that r²SCAN makes metals without moments, the entropy at 298 K was typically 2% from the measured one and at worst 13% too low (13 crystals), the highest optical frequency at Γ, without any longitudinal shift, typically 4% and at worst 14% (14), and the zone's boundary wasn't tested. Those tests had phonopy's usual interpolation, and not this one, which hasn't been tested against measurement. It's least sure for the softest sound waves, which it can make too stiff or too soft, and so for the displacements, above all in layers, chains or molecules."}, "notes": ["The force constants are from frozen waves at 4 distinct wavevectors, on a superlattice that is at least 7 Å across.", "The electrons are smeared by 0.15 eV, which weakens any anomaly that comes from the Fermi surface.", "On a superlattice under 10 Å across the displacements may be off by 5% or more, since it has few of the long waves on which they rest.", "The sums over the modes are given whether or not the crystal survives to each temperature, and leave out anharmonicity, thermal expansion and the electrons' part.", "The k-points can move a metal's low modes far: in our tests a denser mesh raised one by half in one metal, and made a large imaginary one real in another.", "An instability that the Fermi surface causes between the calculated wavevectors could be missed, as could a weak one to a uniform strain.", "The Debye temperature is that of a Debye spectrum with the same mean frequency, and can lie far from the usual one, which rests on the sound waves.", "Wavevectors q are in the reciprocal axes of the conventional cell.", "The remaining notes are on the crystal's structure and ground state.", "r²SCAN puts Cu's and Ag's filled d levels too high, so such a compound's gap is typically 0.6 to 1.1 eV too narrow, and can close."], "caution": "Some of these results are doubtful; see the notes after them.", "values": {"has_imaginary_modes": false, "highest_frequency_cm-1": 444, "optical_frequencies_at_gamma_cm-1": [52, 52, 89, 190, 220, 220, 265, 265, 430], "frequencies_at_zone_boundary_cm-1": {"q = (0, 0, 3/2)": [36, 36, 50, 50, 78, 109, 170, 221, 221, 263, 263, 444], "q = (0, 1/2, 1)": [43, 46, 69, 99, 134, 164, 189, 220, 234, 241, 316, 409], "q = (1/2, 0, 1/2)": [47, 51, 99, 103, 138, 162, 183, 219, 234, 240, 309, 408]}, "dispersion_cm-1": {"(ζ, 0, 0)": {"ζ = 0": [0, 0, 0, 52, 52, 89, 190, 220, 220, 265, 265, 430], "ζ = 3/8*": [45, 49, 83, 95, 140, 151, 180, 220, 232, 245, 305, 411], "ζ = 3/4*": [45, 51, 80, 81, 120, 128, 171, 222, 228, 254, 288, 423], "ζ = 9/8*": [34, 48, 62, 66, 86, 105, 174, 221, 223, 261, 271, 435], "ζ = 3/2": [43, 46, 69, 99, 134, 164, 189, 220, 234, 241, 316, 409]}, "(ζ, ζ, 0)": {"ζ = 0": [0, 0, 0, 52, 52, 89, 190, 220, 220, 265, 265, 430], "ζ = 1/6*": [40, 52, 75, 96, 126, 131, 178, 219, 231, 256, 290, 415], "ζ = 1/4*": [45, 64, 84, 130, 136, 156, 178, 209, 240, 260, 296, 405], "ζ = 1/3*": [44, 71, 82, 130, 150, 166, 183, 199, 244, 278, 281, 402], "ζ = 1/2": [43, 46, 69, 99, 134, 164, 189, 220, 234, 241, 316, 409]}, "(0, 0, ζ)": {"ζ = 0": [0, 0, 0, 52, 52, 89, 190, 220, 220, 265, 265, 430], "ζ = 3/8*": [13, 13, 31, 52, 52, 91, 188, 221, 221, 264, 264, 432], "ζ = 3/4*": [25, 25, 52, 52, 57, 96, 181, 221, 221, 264, 264, 437], "ζ = 9/8*": [33, 33, 51, 51, 73, 104, 174, 221, 221, 263, 263, 442], "ζ = 3/2": [36, 36, 50, 50, 78, 109, 170, 221, 221, 263, 263, 444]}}, "density_of_states": {"bin_width_cm-1": 25, "percent_of_modes": [0, 11, 10, 9, 6, 10, 6, 7, 9, 10, 7, 5, 3, 0, 0, 0, 7, 1]}, "mean_frequency_cm-1": 178, "mean_frequency_by_element_cm-1": {"Cu": 120, "Al": 281, "Se": 155}, "debye_temperature_of_the_mean_frequency_K": 341, "widest_gap_cm-1": 86, "branch_groups": [{"branches": 7, "range_cm-1": [0, 190], "kinetic_energy_percent": {"Se": 61, "Cu": 32}}, {"branches": 4, "range_cm-1": [199, 316], "kinetic_energy_percent": {"Al": 41, "Se": 39, "Cu": 20}}, {"branches": 1, "range_cm-1": [402, 444], "kinetic_energy_percent": {"Al": 81, "Se": 19}}], "zero_point_energy_meV_per_atom": 33.1, "vibrational_free_energy_meV_per_atom": {"50 K": 32, "100 K": 27, "200 K": 7, "298 K": -25, "600 K": -163, "1000 K": -406}, "vibrational_entropy_J_per_K_mol_atoms": {"50 K": 5.2, "100 K": 13.3, "200 K": 26.1, "298 K": 35.0, "600 K": 51.7, "1000 K": 64.3}, "isochoric_heat_capacity_J_per_K_mol_atoms": {"50 K": 8.2, "100 K": 15.3, "200 K": 21.2, "298 K": 23.1, "600 K": 24.4, "1000 K": 24.8}, "isochoric_specific_heat_at_298_K_J_per_g_K": 0.371, "mean_on_site_force_constant_N_per_m": {"Cu": 75, "Al": 144, "Se": 142}, "rms_displacement_along_one_axis_at_298_K_Å": {"Cu": 0.161, "Al": 0.105, "Se": 0.106}, "rms_displacement_along_one_axis_at_0_K_Å": {"Cu": 0.059, "Al": 0.055, "Se": 0.044}, "rms_displacement_by_axis_at_298_K_Å": {"Cu": {"c": 0.204, "perpendicular to c": 0.135}, "Al": {"c": 0.108, "perpendicular to c": 0.103}, "Se": {"c": 0.103, "perpendicular to c": 0.107}}}, "structure": {"cell": {"a": 3.974, "c": 19.153}, "sites": [["Cu", "3a", 0, 0, 0], ["Al", "3a", 0, 0, 0.4798], ["Se", "3a", 0, 0, 0.3599], ["Se", "3a", 0, 0, 0.8664]], "relaxed_in": "r²SCAN", "starting_structure": "a calculated one from the Alexandria database"}, "ground_state": {"method": "r²SCAN", "program": "dft", "energy_above_hull_meV_per_atom": 99, "magnetic_order": "none"}, "notes_on_the_results": {"notes": ["For the interpolation, each force constant is shared among its pair's periodic images, with weights that fall as the seventh power of their distance, and the shares are then adjusted to meet Born and Huang's conditions of rotational invariance and zero stress. That leaves the modes at the superlattice's own wavevectors as they were calculated.", "The zone's boundary is listed only where a wave doubles the cell. The softest mode there has 53% of its kinetic energy on Se and 46% on Cu, and moves the atoms mostly perpendicular to c.", "It's calculated as a metal, without LO–TO splitting, so if the real crystal has a gap, the top of each band of modes may be too low.", "The dispersion's lines are in the reciprocal axes of the conventional cell, and run from Γ up to the wave that doubles the primitive cell. A point with * is interpolated, which is least sure for the lowest branches, and can make a real mode imaginary, or an imaginary one real. On a superlattice under 10 Å across, a low mode with * can be off by half or more, as one was in our test of HfVGe.", "The remaining notes are on the crystal's structure and ground state.", "The crystal lies 99 meV per atom above another structure of this formula, a measured one (COD 1542202) in space group I-42d."]}, "run_times": {"this_property": ["r²SCAN single point (4 atoms, 1,936 k-points): 25 s on 4 vCPUs (AMD EPYC).", "r²SCAN single point, 28 runs: from 26 s (4 atoms, 1,936 k-points) to 88 s (8 atoms, 968 k-points) on 16 vCPUs, summing to 19 min.", "phonopy, phonon spectrum and thermal properties from given force constants (4 atoms): 2 s on 4 vCPUs (AMD EPYC).", "phonopy, phonon spectrum and thermal properties from given force constants (4 atoms): 1 s on 1 vCPU (Intel Xeon).", "phonopy, phonon density of states from given force constants (4 atoms): 1 s on 1 vCPU (Intel Xeon).", "phonopy, phonon dispersion from given force constants (4 atoms): 1 s on 1 vCPU (Intel Xeon).", "Together these used 5.2 vCPU-hours."]}}